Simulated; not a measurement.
{"formula": "KCaP3O9", "space_group": "P-6c2", "property": "band gap", "method": {"name": "HSE06, without phonons or spin–orbit coupling, but for the values that name the coupling", "program": "dft"}, "values": {"band_gap_eV": 7.04, "gap_type": "indirect", "valence_top_at": "K", "conduction_bottom_at": "Γ", "least_direct_gap_eV": 7.2, "least_direct_gap_at": "Γ", "band_gap_with_spin_orbit_eV": 7.04}, "structure": {"cell": {"a": 6.813, "c": 10.429}, "sites": [["K", "2a", 0, 0, 0], ["Ca", "2c", "1/3", "2/3", 0], ["P", "6k", 0.4352, 0.0641, 0.25], ["O", "6k", 0.4402, 0.3016, 0.25], ["O", "12l", 0.0541, 0.3845, 0.1275]], "relaxed_in": "r²SCAN", "starting_structure": "a measured one from the Crystallography Open Database"}, "ground_state": {"method": "r²SCAN", "program": "dft", "energy_above_hull_meV_per_atom": 1, "band_gap_eV": 5.86, "magnetic_order": "none"}, "notes_on_the_results": {"notes": ["Spin–orbit coupling doesn't change the gap in r²SCAN on this structure, and so is taken not to change HSE06's."], "on_the_method": {"known_error": "In our tests on 19 crystals other than halides to which it gave over 6 eV, HSE06 missed the measured gap, mostly an edge of absorption, by 0.65 eV on average, and was usually too narrow."}}, "run_times": {"this_property": ["HSE06 single point with band energies (28 atoms, 18 k-points, bands at 2 k-points): 27 s on 16 vCPUs (AMD EPYC).", "r²SCAN+SOC single point with band energies (28 atoms, 48 k-points, with a search for the band edges over many further k-points): 1.9 min on 16 vCPUs (AMD EPYC).", "Together these used 38 vCPU-minutes.", "Of these, the runs added for a study of the band edges with spin–orbit coupling (methods run: r²SCAN+SOC) used 31 vCPU-minutes.", "A calculation may also rest on runs that weren't added for it."]}}